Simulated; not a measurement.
{"material": "amorphous Al₆₇P₂₅Si₈ oxide", "family": "silicate glasses and oxynitrides", "design": {"base": "Al", "second": "P", "second_percent": 25, "third": "Si", "third_percent": 8, "fourth": null, "fourth_percent": 0, "nitrogen": 0}, "nominal_atomic_percent": {"Al": 24.01, "O": 64.16, "P": 8.96, "Si": 2.87}, "method": "One cell of this glass, which learned potentials quenched from the melt and DFT then relaxed. One cell's values scatter about the glass's. Springs kept the hot anions from pairing. So fast a quench leaves more disorder than a real glass has, and the composition may really crystallise or unmix. VASP then calculated the cells in r²SCAN+rVV10 at one k-point, without spin. A cell counts as relaxed if no force is over 0.15 eV/Å. A learned potential proposes how the ions follow a strain or a field, and directions in which it slides are pinned. That can leave one cell's modulus a fifth too high. The moduli are Voigt's averages, an upper bound. Neighbours are counted within 1.32 times the cation's usual distance to its three nearest anions, and their means are over the cations. The mean bond length averages each kind of bond's median. The formation energy is from the elements' crystals and molecules, whose runs had their own cutoff and k-meshes, with no correction. The electrons' responses are plain r²SCAN's. The spectrum is of independent electrons on a finer mesh, with the empty bands raised by HSE06's shift. Tauc's line is fitted where α is 30,000 to 200,000 per cm, and no gap is given where it ends well below the cells' lowest transitions. The index is at 633 nm, from ε∞ in a finite field, with that spectrum's dispersion.", "check_against_measurements": {"summary": "Against measurements on dense films and bulk glasses of oxides and oxynitrides, this method's mean error, and its root-mean-square error in a change, were: density 1% low and 5% (45 cases); Young's modulus 18% low and 21% (29 cases); index 1% high and 3% (34 cases); dielectric constant κ 3% low and 37% (76 cases); Tauc gap 13% low and 23% (31 cases, and 1 with no value). Over amorphous materials of all sorts, they were 1% high and 2% for 50 bond lengths, and 1% high and 13% for 53 coordination numbers. No formation energy or thermal conductivity was compared.", "properties": {"density": {"bar": "met", "least_change_taken_as_resolved": "12%"}, "Young's modulus": {"bar": "missed, with an error in a change of 21% (23% among films), against a bar of 11% and 64% for predicting no change", "least_change_taken_as_resolved": "26%"}, "refractive index": {"bar": "missed, with an error in a change of 4.1% among films, against a bar of 3.5% and 19% for predicting no change", "least_change_taken_as_resolved": "7%"}, "dielectric constant κ": {"bar": "missed, with an error in a change of 37% (45% among films), against a bar of 15% and 90% for predicting no change", "least_change_taken_as_resolved": "45%"}, "Tauc gap": {"bar": "missed, with an error in a change of 23%, against a bar of 9% and 39% for predicting no change", "least_change_taken_as_resolved": "26%"}, "mean bond length": {"bar": "missed, with an error in a change of 2.7% among films, against a bar of 2% and 22% for predicting no change", "least_change_taken_as_resolved": "4%"}, "mean coordination number": {"bar": "missed, with an error in a change of 13% (15% among films), against a bar of 10% and 69% for predicting no change", "least_change_taken_as_resolved": "17%"}}}, "atoms_in_the_cell": {"Al": 25, "O": 66, "P": 9, "Si": 3}, "density_g_per_cm3": 2.748, "youngs_modulus_gpa": 106.34, "mean_coordination": 4.189, "mean_bond_length_angstrom": 1.709, "formation_energy_ev_per_atom": -2.944, "static_dielectric_constant": 5.79, "refractive_index": 1.578, "tauc_gap_ev": 6.442, "bulk_modulus_gpa": 77.017, "shear_modulus_gpa": 41.87, "electronic_dielectric_constant": 2.46, "hse06_gap_between_levels_at_gamma_ev": 5.178, "failures": [], "structure_from_the_learned_potential": {"cubic_cell_side_angstrom": 10.792, "positions_angstrom": {"Al": [[3.289, 0.009, 2.402], [7.825, 1.727, 0.526], [5.526, 9.856, 5.988], [5.966, 4.644, 3.745], [8.695, 9.435, 1.949], [5.054, 3.234, 10.726], [3.981, 0.109, 10.233], [9.219, 4.503, 7.853], [2.924, 8.972, 4.691], [4.457, 8.512, 1.791], [8.537, 10.462, 9.886], [7.323, 5.925, 5.999], [3.353, 5.738, 0.577], [2.962, 10.009, 7.777], [2.532, 5.471, 8.352], [1.92, 6.536, 2.762], [2.612, 3.183, 5.928], [5.127, 5.901, 8.51], [7.574, 2.545, 8.35], [8.637, 3.334, 5.202], [7.227, 4.613, 10.461], [9.793, 7.511, 6.897], [9.427, 0.585, 4.086], [3.447, 6.04, 5.463], [2.184, 3.516, 1.223]], "O": [[0.6, 5.66, 3.658], [5.291, 3.077, 3.145], [3.796, 0.882, 7.718], [8.519, 3.073, 6.958], [1.163, 6.315, 9.034], [7.352, 4.489, 4.872], [7.274, 9.333, 9.495], [10.207, 10.459, 9.454], [10.375, 0.762, 2.608], [7.959, 1.313, 9.554], [10.216, 4.294, 5.385], [1.743, 10.31, 4.552], [3.43, 7.123, 1.667], [3.814, 9.383, 6.178], [8.227, 3.987, 9.221], [8.803, 6.047, 7.125], [1.776, 10.014, 1.588], [2.377, 3.733, 7.824], [0.248, 6.662, 5.95], [5.876, 2.352, 8.085], [0.587, 1.18, 0.382], [6.629, 5.692, 2.452], [0.842, 7.827, 2.265], [8.217, 7.746, 2.094], [1.398, 10.366, 6.995], [1.184, 8.274, 10.582], [10.538, 8.145, 8.389], [8.488, 1.979, 4.209], [4.144, 0.908, 3.796], [8.969, 8.845, 6.165], [10.401, 0.408, 5.498], [1.903, 4.883, 5.624], [3.602, 5.904, 9.66], [4.315, 2.817, 6.242], [6.563, 9.435, 4.716], [0.722, 2.939, 2.105], [2.3, 8.408, 8.361], [3.954, 4.118, 0.949], [9.317, 2.438, 1.069], [10.177, 9.338, 1.042], [5.711, 7.43, 9.242], [5.661, 4.588, 9.7], [4.745, 5.518, 4.534], [5.966, 7.823, 1.272], [8.807, 9.706, 3.699], [4.247, 10.112, 0.994], [3.15, 1.943, 1.985], [6.219, 5.612, 7.226], [8.038, 10.741, 0.892], [3.852, 9.278, 3.254], [3.658, 6.119, 7.194], [6.242, 8.916, 7.297], [2.273, 10.713, 9.576], [1.623, 1.761, 5.8], [4.611, 1.652, 10.383], [5.792, 0.768, 6.237], [1.899, 5.269, 1.498], [0.678, 1.737, 8.581], [2.61, 7.247, 4.448], [4.74, 9.724, 9.081], [1.748, 3.448, 10.305], [10.783, 4.219, 8.384], [2.979, 3.22, 4.105], [7.656, 6.166, 0.3], [6.768, 3.121, 0.602], [7.727, 7.128, 4.789]], "P": [[6.009, 8.827, 8.79], [1.102, 0.338, 5.72], [0.462, 5.389, 5.121], [3.951, 2.354, 3.33], [0.82, 8.903, 1.223], [1.084, 7.827, 9.045], [4.924, 1.703, 7.08], [10.635, 1.849, 1.568], [7.104, 6.839, 1.573]], "Si": [[0.733, 0.546, 9.655], [7.985, 8.709, 4.885], [1.155, 3.246, 8.845]]}}, "structure_relaxed_by_dft": {"cubic_cell_side_angstrom": 10.815, "positions_angstrom": {"Al": [[3.29, 0.004, 2.403], [7.845, 1.731, 0.52], [5.53, 9.861, 5.985], [5.978, 4.657, 3.76], [8.707, 9.459, 1.958], [5.068, 3.243, 10.731], [3.984, 0.115, 10.255], [9.249, 4.512, 7.872], [2.929, 8.987, 4.701], [4.451, 8.532, 1.79], [8.552, 10.48, 9.904], [7.352, 5.94, 6.01], [3.36, 5.749, 0.583], [2.975, 10.028, 7.797], [2.539, 5.484, 8.384], [1.919, 6.55, 2.768], [2.616, 3.188, 5.938], [5.136, 5.923, 8.521], [7.603, 2.545, 8.362], [8.661, 3.346, 5.213], [7.24, 4.622, 10.467], [9.818, 7.517, 6.919], [9.456, 0.584, 4.099], [3.453, 6.057, 5.476], [2.201, 3.514, 1.222]], "O": [[0.596, 5.695, 3.679], [5.294, 3.092, 3.161], [3.809, 0.875, 7.732], [8.545, 3.089, 6.97], [1.188, 6.342, 9.099], [7.365, 4.498, 4.89], [7.266, 9.369, 9.521], [10.229, 10.472, 9.48], [10.405, 0.772, 2.623], [7.994, 1.318, 9.572], [10.235, 4.311, 5.388], [1.753, 10.328, 4.577], [3.412, 7.151, 1.653], [3.818, 9.392, 6.192], [8.25, 3.994, 9.232], [8.822, 6.054, 7.147], [1.773, 10.036, 1.603], [2.38, 3.747, 7.838], [0.25, 6.661, 5.981], [5.917, 2.307, 8.069], [0.587, 1.173, 0.386], [6.657, 5.713, 2.484], [0.848, 7.836, 2.252], [8.215, 7.775, 2.08], [1.41, 10.4, 7.021], [1.168, 8.334, 10.598], [10.568, 8.142, 8.41], [8.517, 1.98, 4.23], [4.152, 0.91, 3.782], [8.998, 8.857, 6.183], [10.435, 0.405, 5.511], [1.903, 4.885, 5.624], [3.622, 5.909, 9.685], [4.318, 2.823, 6.272], [6.576, 9.416, 4.725], [0.733, 2.935, 2.095], [2.299, 8.437, 8.39], [3.977, 4.13, 0.94], [9.342, 2.425, 1.069], [10.197, 9.365, 1.071], [5.713, 7.459, 9.25], [5.681, 4.583, 9.683], [4.738, 5.524, 4.533], [5.953, 7.819, 1.295], [8.825, 9.73, 3.713], [4.248, 10.133, 0.994], [3.159, 1.959, 1.982], [6.214, 5.678, 7.214], [8.052, 10.764, 0.892], [3.849, 9.293, 3.259], [3.651, 6.132, 7.21], [6.249, 8.969, 7.321], [2.279, 10.742, 9.598], [1.634, 1.76, 5.813], [4.616, 1.661, 10.386], [5.764, 0.758, 6.2], [1.92, 5.263, 1.527], [0.675, 1.744, 8.609], [2.612, 7.261, 4.458], [4.733, 9.742, 9.106], [1.761, 3.46, 10.324], [0.003, 4.236, 8.399], [2.984, 3.21, 4.116], [7.635, 6.173, 0.308], [6.785, 3.125, 0.581], [7.771, 7.132, 4.796]], "P": [[6.009, 8.859, 8.811], [1.112, 0.339, 5.742], [0.465, 5.401, 5.135], [3.959, 2.36, 3.331], [0.818, 8.927, 1.231], [1.09, 7.851, 9.076], [4.931, 1.69, 7.079], [10.662, 1.846, 1.571], [7.105, 6.852, 1.584]], "Si": [[0.735, 0.544, 9.677], [8.016, 8.719, 4.898], [1.161, 3.253, 8.865]]}}, "run_times": ["melt and quench on the learned potential PET-MAD-S 1.6 (with VASP's single points, to correct its pressure), 6 runs (98 to 103 atoms): 5,838 to 14,117 s each on 4 vCPUs (AMD EPYC).", "r²SCAN+rVV10 relaxation in VASP, 6 runs (98 to 103 atoms): 245 to 427 s each on 16 vCPUs (AMD EPYC, Intel Xeon).", "r²SCAN response to a field in VASP, 4 runs (98 to 103 atoms): 1,144 to 2,080 s each on 16 vCPUs (AMD EPYC).", "r²SCAN+rVV10 force constants in VASP, 4 runs (98 to 103 atoms): 363 to 634 s each on 16 vCPUs (AMD EPYC, Intel Xeon).", "r²SCAN+rVV10 elastic constants in VASP, 6 runs (98 to 103 atoms): 740 to 1,121 s each on 16 vCPUs (AMD EPYC).", "HSE06 levels in VASP, 4 runs (98 to 103 atoms): 85 to 112 s each on 16 vCPUs (AMD EPYC, Intel Xeon).", "r²SCAN optical spectrum in VASP, 4 runs (98 to 103 atoms): 287 to 787 s each on 16 vCPUs (AMD EPYC, Intel Xeon).", "r²SCAN response to a field in VASP (again, by damped steps, as the Born charges had missed their sum rule) (98 atoms): 1,720 s on 16 vCPUs (AMD EPYC)."]}